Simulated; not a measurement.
{"fragment": "RhO(CH2CHCH2)", "formula": "RhC3H5O", "face": "Rh(211)", "about": "Part of a network of reactions for the thermal atomic layer deposition of Rh on itself. The slab was cut from the crystal at rev-vdW-DF2's lattice (a = 3.811 Å), and is 8.4 Å thick, with its lowest 50% of atoms held. It has (111) terraces three atoms wide, between (100) steps. In rev-vdW-DF2's tests of this slab with Cl, CO and an adatom, a finer k-mesh than the energies' moved an energy of adsorption by up to 0.02 eV (1.3%), a wider cell (where the site was the same) by 0.006 eV (0.4%), and more held layers by 0.03 eV (1.7%), where the percentages are of those energies' mean size. The clean slab has no moment in rev-vdW-DF2, but r²SCAN+rVV10 has a magnetic state that is 2 meV an atom lower, which isn't used.", "method": "Plane-wave PAW DFT. rev-vdW-DF2 made the structures and vibrations, from starts that learned potentials proposed, and r²SCAN+rVV10, optB88-vdW and RPBE are single points on those structures. optB88-vdW is close kin to rev-vdW-DF2, so their agreement shows little, and RPBE has no dispersion, so it binds large fragments too weakly. A star marks what is adsorbed. Each fragment is alone in its cell on a clean face, where a film that grows is crowded and rough. Energies are electronic, with no zero-point energy unless they say so. The slab is Rh72, with its lowest 36 atoms held, in a cell of 1.07 nm² by 25 Å, with a dipole correction. Its k-mesh is 2×2 shifted for structures and 3×3 for energies, which are extrapolated from a Gaussian smearing of 0.2 eV. Each energy had a search for lower electronic states. rev-vdW-DF2's also tested for a magnet, and the other methods have spin only where it found one. Free molecules and solids were relaxed in rev-vdW-DF2 too, in cells and meshes of their own, and each method has one cutoff for them and the slab. Atoms count as bonded within 1.22 times the sum of their covalent radii plus 0.1 Å, and hollows of different stacking aren't told apart. Wavenumbers are with the slab held still, so by the reduced mass the stretch of a bond to one of its atoms is too low, by up to about half where that atom is much the lighter.", "search": "The learned potential PET-MAD relaxed 112 starts, which were made by docking it at random sites. It then tried 96 changes to the lowest. Another learned potential relaxed 144 more starts. DFT relaxed 5 of the proposed structures.", "known_errors": ["Against 9 binding energies of H, O and small molecules on Ru, Rh and Ir, derived from measurements, the mean absolute error was 0.33 eV (29% of the mean size) in rev-vdW-DF2, 0.49 (43%) in r²SCAN+rVV10, 0.33 (29%) in optB88-vdW and 0.29 (25%) in RPBE. In rev-vdW-DF2, all of them were too strong. RPBE's error is mostly that of NH₃ and two alkanes, which it binds too weakly or not at all. In rev-vdW-DF2, 7 differences between them of over 0.2 eV (0.61 on average) were 25% off, and 100% had the right sign. So rev-vdW-DF2 missed our pass mark (0.2 eV and 25%, with differences under 50% off and 85% right in sign). Trends between faces are barely tested. No measured case had a halogen, a precursor or a large ligand, or was on Mo or a compound.", "In all 26 whole reactions that were checked against tabulated enthalpies (of metal halides, carbonyls and RuO₄), all four methods put the way from the gaseous precursor to the film too far uphill, by a mean 1.6 to 1.9 eV a molecule (47% to 57% of the mean size). Their spread doesn't show this error, and how it's shared among the steps is unknown.", "A random 75 early fragments were searched again, about three times as hard and from another seed. In rev-vdW-DF2 that found a state over 0.1 eV lower (3% of a mean formation energy) in 6 of them, by at most 0.8 eV. The larger ones among them had had about 50 to 65 starts on PET-MAD, where later ones have 112."], "first_starts_that_became_something_else_on_PET-MAD": {"Rh(CH2CHCH2)* + O*": 5, "RhO* + CH2CHCH2*": 4, "RhHO(CH2CHCH)*": 1, "RhO(CH2CHCH)* + H*": 1, "others": 1}, "formation_energy_eV": {"reaction": "Rh(solid) + 3 CH4(g) + H2O(g) → RhO(CH2CHCH2)* + 4.5 H2(g)", "rev-vdW-DF2": 1.99, "r²SCAN+rVV10": 2.0, "optB88-vdW": 2.02, "RPBE": 3.61, "range": "1.62 eV, 67% of their mean size (0.03 eV without RPBE)", "signs": "agree"}, "in_rev-vdW-DF2": {"bonded": "Rh to 5 Rh; C to 2 Rh; H to 1 Rh; C to 1 Rh (×2); O to 2 Rh", "bonds_to_the_slab_Å": {"Rh1–Rh(s)": [2.6, 2.6, 2.62, 2.63, 2.65], "C2–Rh(s)": [2.16, 2.34], "H3–Rh(s)": [1.93], "C5–Rh(s)": [2.15], "C7–Rh(s)": [2.18], "O10–Rh(s)": [2.0, 2.0]}, "own_bonds_Å": {"C2–H3": 1.15, "C2–C5": 1.43, "Rh1–C7": 2.36, "C5–C7": 1.48, "Rh1–O10": 1.98}, "bader_charge_e": -0.7, "bader_charges_e": {"Rh1": 0.32, "C2": -0.18, "C5": -0.06, "C7": -0.18, "O10": -0.77}, "work_function_eV": {"clean": 5.15, "with_it": 4.75}, "d_band_centre_of_the_bonded_atoms_when_clean_eV": -1.71, "largest_move_of_a_slab_atom_Å": 0.2, "wavenumbers_cm-1": "111 125 142 147 155 167 326 334 362 366 423 458 525 644 710 804 873 977 1031 1047 1123 1171 1322 1338 1398 2465 2650 2941 3028 3057", "poses_and_their_eV_above_it_on_the_structures_mesh": [["Rh to 5 Rh; C to 2 Rh; H to 1 Rh; C to 1 Rh (×2); O to 2 Rh", 0.0], ["Rh to 5 Rh; C to 1 Rh (×2); C to 2 Rh; O to 2 Rh", 0.06], ["Rh to 5 Rh; C to 1 Rh; C to 2 Rh; O to 2 Rh", 0.19], ["Rh to 5 Rh; C to 2 Rh; C to 1 Rh; O to 2 Rh", 0.19]], "structure_Å": "Rh1 0.00 0.00 0.79; C2 3.08 3.56 1.80; H3 2.14 4.20 1.92; H4 3.92 4.05 2.30; C5 2.88 2.14 1.90; H6 3.60 1.53 2.45; C7 1.53 1.58 1.65; H8 0.74 2.23 2.05; H9 1.49 0.55 2.11; O10 -1.15 -1.43 1.54; Rh(s) -0.96 0.97 -1.42; Rh(s) 1.18 -0.77 -1.41; Rh(s) 1.45 1.76 -0.52; Rh(s) -0.28 -2.54 0.10; Rh(s) -2.37 -0.79 0.09; Rh(s) 1.80 4.40 0.03; Rh(s) 3.88 2.60 0.04"}, "run_times": ["a search for a fragment's poses with the learned potential PET-MAD (82 atoms): 625 s on 16 vCPUs (AMD EPYC).", "relaxations with a learned potential, and not DFT (82 atoms): 17 s on one shared H100.", "rev-vdW-DF2 relaxation of a slab, 6 runs (72 to 82 atoms): 34 to 728 s each on 16 vCPUs (AMD EPYC, Intel Xeon).", "rev-vdW-DF2 single point on a slab, with a search for lower electronic states, 3 runs (72 to 82 atoms): 25 to 499 s each on 16 vCPUs (AMD EPYC, Intel Xeon).", "r²SCAN+rVV10 single point on a slab, with a search for lower electronic states, 2 runs (72 to 82 atoms): 122 to 249 s each on 16 vCPUs (AMD EPYC, Intel Xeon).", "optB88-vdW single point on a slab, with a search for lower electronic states, 2 runs (72 to 82 atoms): 38 to 152 s each on 16 vCPUs (AMD EPYC, Intel Xeon).", "RPBE single point on a slab, with a search for lower electronic states, 2 runs (72 to 82 atoms): 29 to 45 s each on 16 vCPUs (AMD EPYC).", "rev-vdW-DF2 force constants of an adsorbate by finite differences in the DFT code, 2 runs (82 atoms): 516 to 2,255 s each on 16 vCPUs (AMD EPYC, Intel Xeon)."]}